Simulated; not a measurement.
{"formula": "Mn3OF8", "space_group": "Cc", "property": "band gap and magnetic moments under pressure", "method": {"name": "r²SCAN+U (U = 1.7 eV on Mn), from cells of slightly less and more volume with the shape and atoms relaxed, at 0 K", "program": "dft", "known_error": "In our tests of r²SCAN on nine mostly stiff crystals without moments, the gap's dE/d ln V was on average 1.0 eV from the measured one and its dE/dP 7 meV per GPa, though a soft crystal's error per GPa can be many times that, and those tests say nothing of a magnet's slopes."}, "notes": ["The remaining notes are on the crystal's structure and ground state.", "In our tests on five chlorides and bromides, the gap in r²SCAN with a U was up to 1.5 eV too narrow. We have tested no fluoride, whose gap may be several eV too narrow.", "r²SCAN+U can choose the wrong magnetic order, or give one to a crystal that really has none."], "caution": "Some of these results are doubtful; see the notes after them.", "structure": {"cell": {"a": 8.558, "b": 4.969, "c": 13.345, "beta": 91.76}, "sites": [["Mn", "4a", 0, 0.0183, 0], ["Mn", "4a", 0.1625, 0.4559, 0.1554], ["Mn", "4a", 0.3282, 0.0352, 0.827], ["O", "4a", 0.1532, 0.1726, 0.0783], ["F", "4a", 0.0075, 0.3492, 0.2366], ["F", "4a", 0.0251, 0.3459, 0.5813], ["F", "4a", 0.1537, 0.0985, 0.4113], ["F", "4a", 0.1885, 0.2239, 0.7453], ["F", "4a", 0.3087, 0.2863, 0.2416], ["F", "4a", 0.329, 0.3908, 0.5849], ["F", "4a", 0.3515, 0.3452, 0.9121], ["F", "4a", 0.4646, 0.1476, 0.4077]], "relaxed_in": "r²SCAN+U (U = 1.7 eV on Mn)", "starting_structure": "a calculated one from the Materials Project"}, "values": {"gap_slope_with_pressure_meV_per_GPa": 8.5, "gap_slope_with_log_volume_eV": -0.29, "least_direct_gap_slope_with_log_volume_eV": -1.11, "log_moment_slope_with_log_volume": 0.07, "hydrostatic_bulk_modulus_GPa": 34.2}, "ground_state": {"method": "r²SCAN+U", "program": "dft", "energy_above_hull_meV_per_atom": 53, "band_gap_eV": 0.99, "magnetic_order": "ferromagnetic"}, "notes_on_the_results": {"notes": ["With 2% less and more volume (steps of 0.02 in ln V), and the shape and atoms relaxed, in the same magnetic order, the pressure changes by +0.74 and −0.63 GPa, which is a bulk modulus of 34.2 GPa. Each 1% of volume changes a by 0.54%, b by 0.49% and c by −0.04%, and the angles too.", "The r²SCAN+U gap changes by +4 meV when squeezed and by −8 meV when stretched, so dE/d ln V is −0.29 eV and dE/dP is 8.5 meV per GPa. The two sides differ, so that slope is rough.", "The least direct gap changes by +21 meV when squeezed and by −24 meV when stretched, so its dE/d ln V is −1.11 eV and its dE/dP is 32.5 meV per GPa.", "The integral of the spin density's size, which is 0.97 μB per atom, changes by −0.14% when squeezed and by +0.15% when stretched, so d ln m/d ln V is 0.07. The net moment doesn't change.", "A slope of under 1 eV in the volume is within the method's error, so even its sign is unsure."]}, "run_times": {"this_property": ["r²SCAN+U relaxation in a fixed cell, 7 runs (24 atoms, 144 k-points, spin-polarised): from 65 s (4 steps) to 3.4 min (6 steps) on 16 vCPUs, summing to 12 min.", "r²SCAN+U single point with band energies, 3 runs (24 atoms, 144 k-points, bands at 33 k-points, spin-polarised): 26 to 64 s each on 16 vCPUs (AMD EPYC), summing to 1.9 min.", "Together these used 3.7 vCPU-hours."]}}